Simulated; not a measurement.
{"formula": "NbRu", "space_group": "P4/mmm", "property": "shifts of the vibrations at Γ with pressure", "method": {"name": "harmonic modes at Γ, from force constants by displacements in r²SCAN, in cells with 2% less and more volume, with the shape and atoms relaxed, in the same magnetic order", "program": "The DFT code, with our own scripts for the modes and their slopes", "known_error": "In our only test on a metal, Sb, the slope was nearly twice the measured one, while in 14 insulators without moments, half of 62 measured slopes, all under 10 cm⁻¹ per GPa, were met within 0.4."}, "notes": ["A Grüneisen parameter is −d ln ν/d ln V, and a slope is that times the frequency over the bulk modulus, both at zero pressure and 0 K.", "In our tests, two codes' Grüneisen parameters differed by up to 0.15 for lines above 170 cm⁻¹, and mostly by up to 0.4 for those from 90 to 150, and none under 90 was compared. For a line near 90 cm⁻¹ that pressure softens fast, they were −5.9 and −4.4.", "In our tests on 20 non-magnetic metals in r²SCAN, 1.5 times the k-points along each axis changed the highest line's Grüneisen parameter by 3% or less in 18, and by 10 and 14% in the other two.", "The k-points can move a metal's low modes far: in our tests a denser mesh raised one by half in one metal, and made a large imaginary one real in another.", "Wavevectors q are in the reciprocal axes of the conventional cell."], "caution": "Some of these results are doubtful; see the notes after them.", "values": {"highest_mode_slope_cm-1_per_GPa": 2.5, "highest_mode_gruneisen_parameter": 4.1, "least_gruneisen_parameter_of_modes_from_50_cm-1": 3.6, "modes": [{"frequency_cm-1": 137, "symmetry": "A2u", "allowed_in": "infrared", "gruneisen_parameter": 3.6, "slope_cm-1_per_GPa": 2.1, "kinetic_energy_and_motion": "Nb 52%, Ru 48%"}, {"frequency_cm-1": 147, "symmetry": "Eu", "allowed_in": "infrared", "gruneisen_parameter": 4.1, "slope_cm-1_per_GPa": 2.5, "kinetic_energy_and_motion": "Nb 52%, Ru 48%"}], "bulk_modulus_GPa": 239, "percent_change_of_axes_for_1_percent_of_volume": {"a": 0.31, "c": 0.38}}, "structure": {"cell": {"a": 3.22, "c": 3.05}, "sites": [["Nb", "1a", 0, 0, 0], ["Ru", "1d", 0.5, 0.5, 0.5]], "relaxed_in": "r²SCAN", "starting_structure": "a calculated one from the Materials Project"}, "ground_state": {"method": "r²SCAN", "program": "dft", "energy_above_hull_meV_per_atom": 94, "magnetic_order": "ferromagnetic"}, "notes_on_the_results": {"notes": ["If it's really a metal, free electrons largely hide the infrared lines.", "Its harmonic spectrum, by frozen waves, has a mode of 103i cm⁻¹ at q = (1/2, 1/4, 1/4), so the crystal may distort at 0 K, and all of this is for the undistorted structure. r²SCAN can invent an imaginary mode in a magnetic metal: in our test it gave a stable ferromagnet (hcp Co) a large one, in two programs. But 18% of the modes in its spectrum are imaginary, against 1% in that test.", "The remaining notes are on the crystal's structure and ground state.", "The crystal's relaxation began in space group Pm-3m with 2 atoms in the primitive cell, and didn't keep that symmetry.", "The crystal lies 94 meV per atom above another structure of this formula, one built by analogy with a form of Nb₅VRu₆, in space group Immm.", "DFT often gives a metal weak moments that the real one lacks, so this one's may not be real.", "The ground state leaves out spin–orbit coupling, which is strong on Ru, and can change or remove the moments, and with them the order and any gap."]}, "run_times": {"this_property": ["r²SCAN relaxation in a fixed cell, 7 runs (8 atoms, 676 k-points, spin-polarised, 1 step): 9 to 26 s each on 16 vCPUs (Intel Xeon), summing to 1.7 min.", "r²SCAN finite-difference Γ-point phonons with their ground state, 3 runs (8 atoms, 676 k-points, spin-polarised): 2.9 to 3.5 min each on 16 vCPUs (Intel Xeon), summing to 9.8 min.", "Together these used 3.1 vCPU-hours."]}}